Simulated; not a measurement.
{"formula": "YPSe3S", "space_group": "P-1", "property": "large polarons", "method": {"name": "r²SCAN+rVV10, by Fröhlich's model and Feynman's solution of it, from the band masses, the Born charges and the vibrations at Γ, with the response to a field in r²SCAN", "program": "dft", "known_error": "In our tests on six simple semiconductors and halides, the electrons' coupling lay within 20% of the value that follows from measurements in five (listed by Devreese, arXiv:cond-mat/0004497) and was half of it in CuCl (whose measured phonon we took from memory), and holes, edges of d or f bands and compounds of Pb, Bi or Po weren't tested."}, "notes": ["Spin–orbit coupling is left out. Where an edge is made of the levels of Se, other than s levels, it can change that carrier's mass severalfold, and the other values change with the mass.", "Masses are in electron masses, at the polar phonons' energy from each band edge, and α is the Fröhlich coupling. The model leaves out short-range forces, which can trap a carrier whatever its α.", "Here k is in the reciprocal vectors of the cell that is given.", "The remaining notes are on the crystal's structure and ground state.", "The gap in r²SCAN+rVV10 is typically 20 to 30% too narrow, by our tests."], "caution": "Some of these results are doubtful; see the notes after them.", "structure": {"cell": {"a": 6.57, "b": 6.746, "c": 7.033, "alpha": 87.66, "beta": 87.79, "gamma": 84.62}, "sites": [["Y", "2i", 0.2059, 0.2075, 0.0619], ["P", "2i", 0.2987, 0.7579, 0.7956], ["Se", "2i", 0.104, 0.5129, 0.7518], ["Se", "2i", 0.3791, 0.7676, 0.1005], ["Se", "2i", 0.4315, 0.2573, 0.3902], ["S", "2i", 0.0945, 0.0055, 0.7461]], "relaxed_in": "r²SCAN+rVV10", "starting_structure": "a calculated one from the Open Quantum Materials Database"}, "values": {"electron_frohlich_coupling": 1.15, "electron_polaron_binding_meV": 31, "electron_polaron_mass_m_e": 0.96, "hole_frohlich_coupling": null, "hole_polaron_binding_meV": null, "hole_polaron_mass_m_e": null, "mean_longitudinal_polar_phonon_meV": 27}, "ground_state": {"method": "r²SCAN+rVV10", "program": "dft", "energy_above_hull_meV_per_atom": 1, "magnetic_order": "none"}, "notes_on_the_results": {"notes": ["ε∞ is 5.86 and ε₀ is 8.85, and 1/ε∞ − 1/ε₀, as a mean over directions, is 0.0549. The longitudinal polar modes that screen most lie between 16 and 59 meV. One mean stands for them only roughly.", "Electrons, at a point near k = (0.11, 0.03, 0.29): the conductivity mass is 0.76, and α uses ⟨√m⟩² = 0.82. Summed over the polar modes, α is 1.15, and with a mean phonon of 27 meV the length √(ħ/2mω) is 13.2 Å. The polaron is bound by 31.1 meV, and its mass is 0.96. With the band's anisotropy, the coupling is taken to add to the polaron's mass as α = 1.27 would in a round band. By direction and band, the masses run from about 0.49 to 1.7 or more, so one mass stands for them only roughly.", "Holes, at a point near k = (−0.46, 0.01, 0.21): the conductivity mass is 1.3, and α uses ⟨√m⟩² = 1.4. Summed over the polar modes, α is 1.48, and with a mean phonon of 27 meV the length √(ħ/2mω) is 10.0 Å. The polaron is bound by 41.4 meV, and its mass is 1.7. With the band's anisotropy, the coupling is taken to add to the polaron's mass as α = 1.66 would in a round band. By direction and band, the masses run from about 0.85 to 3.2 or more, so one mass stands for them only roughly. None of these numbers for the holes counts as a value, since in r²SCAN+rVV10 another valley at a point near k = (0.05, 0.01, 0.48), or a flat stretch of the band, lies within 0.05 eV of their edge, and the model leaves that out."]}, "run_times": {"this_property": ["r²SCAN+rVV10 finite-difference Γ-point phonons with their ground state (12 atoms, 48 k-points): 3.1 min on 16 vCPUs (AMD EPYC).", "r²SCAN DFPT permittivity and Born charges with their ground state (12 atoms, 48 k-points, further k-points of its own for the field's response): 46 s on 16 vCPUs (AMD EPYC).", "r²SCAN+rVV10 single point with band energies, 4 runs (12 atoms, 36 k-points): from 8 s (bands at 37 k-points) to 22 s (bands at 393 k-points) on 16 vCPUs (AMD EPYC), summing to 62 s.", "r²SCAN+rVV10 single point with band energies, 3 runs (12 atoms, 36 k-points): from 13 s (bands at 1 k-point) to 15 s (bands at 8 k-points) on 4 vCPUs (AMD EPYC), summing to 42 s.", "Together these used 81 vCPU-minutes."]}}